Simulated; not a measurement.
{"formula": "Sr2YIn3", "space_group": "Cmmm", "property": "relaxed structure and formation energy", "method": {"name": "r²SCAN", "program": "dft", "known_error": "On alloys and other crystals with few anions or none in our tests, it missed measured formation enthalpies by 0.05 eV per atom and volumes by 1.5% on average. Its competing phases and elements may have used any of our builds. Put on one zero, their energies agreed within 0.13 meV per atom in nine of ten, but about one magnetic run in fifty ended in another state."}, "notes": ["A learned potential took the relaxation's first steps, and DFT finished it. No distortion of lower symmetry was looked for, except any that an order of spins or orbitals brings, so the crystal may be unstable against one.", "The hull is built from a list of measured and predicted phases of these elements, in the same method. Most of those were relaxed by a learned potential and then loosely by DFT, which in a few left the potential's cell as it was.", "In our tests the cohesive energies of 22 transition metals missed by 0.4 eV per atom on average, and a compound carries its elements' errors in proportion.", "The states at the Fermi level are averaged over about 0.1 eV.", "A label such as Sr1 counts that element's sites, in the structure's order.", "The formation energy is relative to fcc Sr (ferromagnetic in r²SCAN, unlike the real metal; the moments lower that metal by about 8 meV per Sr atom), hcp Y (ferromagnetic in r²SCAN, unlike the real metal; the moments lower that metal by about 40 meV per Y atom) and tetragonal In.", "Our list of phases has no other structure of this formula, so none was compared."], "structure": {"cell": {"a": 5.598, "b": 16.813, "c": 7.864}, "sites": [["Sr", "2a", 0, 0, 0], ["Sr", "2d", 0, 0, 0.5], ["Sr", "4i", 0, 0.3368, 0], ["Y", "4j", 0, 0.3353, 0.5], ["In", "4l", 0, 0.5, 0.2711], ["In", "8n", 0, 0.1728, 0.2732]], "relaxed_in": "r²SCAN", "before_relaxation": {"source": "a calculated one from the Alexandria database", "space_group": "Cmmm", "cell": {"a": 5.604, "b": 16.785, "c": 7.948}, "sites": [["Sr", "2a", 0, 0, 0], ["Sr", "2d", 0, 0, 0.5], ["Sr", "4i", 0, 0.3367, 0], ["Y", "4j", 0, 0.3351, 0.5], ["In", "4l", 0, 0.5, 0.2696], ["In", "8n", 0, 0.173, 0.271]]}}, "values": {"formation_energy_eV_per_atom": -0.55, "energy_above_hull_meV_per_atom": 33, "cohesive_energy_eV_per_atom": 3.03, "band_gap_eV": 0.0, "states_at_fermi_level_per_eV_per_atom": 0.49, "unenhanced_sommerfeld_coefficient_mJ_per_K2_per_mol_of_atoms": 1.15, "density_g_per_cm3": 5.46, "volume_Å3_per_atom": 30.84, "magnetic_order": "none", "dimensions_of_bonding": 3, "is_polar": false, "nearest_neighbours_Å": {"Y–In": 3.26, "Sr–In": 3.33}, "neighbours": {"Sr1": "8 In (4 at 3.52 and 4 at 3.61 Å) and 6 Sr (4 at 3.92 and 2 at 3.93 Å)", "Sr2": "8 In (4 at 3.33 and 4 at 3.41 Å), 2 Sr at 3.93 Å and 4 Y at 3.94 Å", "Sr3": "8 In (2 at 3.47, 2 at 3.50 and 4 at 3.53 Å), 4 Sr (2 at 3.92 and 2 at 4.04 Å) and 2 Y at 3.93 Å", "Y": "8 In (2 at 3.26, 2 at 3.30 and 4 at 3.32 Å) and 4 Sr (2 at 3.93 and 2 at 3.94 Å)", "In1": "2 Y at 3.30 Å, 6 Sr (2 at 3.33, 2 at 3.47 and 2 at 3.52 Å) and 1 In at 3.60 Å", "In2": "3 Y (1 at 3.26 and 2 at 3.32 Å), 5 Sr at 3.41 to 3.61 Å and 1 In at 3.57 Å"}, "lowest_mixture_of_other_formulas": [{"formula": "SrIn", "space_group": "Fdd2", "share_of_atoms": 0.667, "formation_energy_eV_per_atom": -0.564, "structure_is_from": "the Materials Project"}, {"formula": "YIn", "space_group": "Cmcm", "share_of_atoms": 0.333, "formation_energy_eV_per_atom": -0.621, "structure_is_by_analogy": true}], "energy_above_that_mixture_meV_per_atom": 33}, "notes_on_the_results": {"notes": ["The YIn in the mixture lies 17 meV per atom below a measured form, which is in space group Pm-3m (COD 1539397).", "No lower state came from starting with parallel or opposed spins."]}, "run_times": {"relaxation_and_ground_state": ["The learned potential PET-MAD, first guess at the structure, which DFT may not use (12 atoms): 11 s on 4 vCPUs (AMD EPYC).", "r²SCAN single point, 4 runs (12 atoms): from 13 s (120 k-points, light settings) to 24 s (24 k-points, spin-polarised) on 4 vCPUs (AMD EPYC), summing to 72 s.", "r²SCAN single point, 8 runs: from 10 s (12 atoms, 300 k-points) to 33 s (12 atoms, 120 k-points, spin-polarised, light settings) on 16 vCPUs, summing to 2.4 min.", "r²SCAN relaxation, 2 runs (12 atoms, 4 steps): 11 s (120 k-points) and 20 s (300 k-points) on 16 vCPUs (AMD EPYC).", "r²SCAN single point with band energies (12 atoms, 144 k-points, bands at 124 k-points): 14 s on 16 vCPUs (AMD EPYC).", "Together these used 55 vCPU-minutes."]}}